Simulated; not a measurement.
{"series": "recombinative desorption, as the site's atoms change (reaction: CH₃* + H* → CH₄(g); crystal: Ge; face: (111); cover of the other sites: H; site: two neighbouring top atoms)", "what_changes": "the site's atoms", "about": "These values are gathered from the members' own records, and the series may have further members that aren't given here. A pair of members is compared in the methods that have both. The methods disagree on it if two put it in opposite orders, each by more than any stated margin, and it's otherwise too close to tell if one is within that margin. Signs are counted likewise. A percentage is null where the mean size is within the margin. Agreement between methods doesn't show that they're right.", "quantities": [{"quantity": "the barrier from the lowest earlier minimum on the surface to the saddle, in eV", "methods_and_checks": ["Plane-wave PAW DFT on slabs in the DFT code, with no zero-point terms. A learned potential proposed the structures, r²SCAN+rVV10 converged them, and any other method is a single point on those. This sort of step missed our check against measurements. Against 6 measured barriers to the desorption of H₂ from Si, Ge and diamond, and of HCl and HBr from Ge, with zero-point terms added and the lowest of our mechanisms for each, r²SCAN+rVV10 was off by 0.33 eV on average (15% of their mean size), and too high in 4. On the same structures the error was 0.34 eV (15%) in HSE06-D3(BJ), 0.43 eV (19%) in rev-vdW-DF2, 0.49 eV (21%) in RPBE. Of 8 differences over 0.3 eV between those cases, r²SCAN+rVV10 had the right sign in 8, and was off by 0.63 eV (39%) on average. Most of the references rest on desorption peaks with an assumed prefactor, and are uncertain by about 15%. The largest misses, on diamond, are each for one mechanism. RPBE has no dispersion term, so can put a state that dispersion binds, as it does a large adsorbed molecule, far too high. The methods' agreement is therefore also counted without it."], "members": [{"member": "at two neighbouring top atoms (Ge–CH₃ and Ge–H)", "r²SCAN+rVV10": 2.63, "HSE06-D3(BJ)": 2.72, "rev-vdW-DF2": 2.3, "RPBE": 2.38}, {"member": "at two neighbouring top atoms (Ge–CH₃ and Sn–H)", "r²SCAN+rVV10": 2.28, "HSE06-D3(BJ)": 2.42, "rev-vdW-DF2": 1.98, "RPBE": 2.06}], "agreement": {"margin": 0.03, "all methods but RPBE": {"on_each_member's_sign": {"agree": 2, "disagree": 0}, "on_each_pair's_order": {"agree": 1, "disagree": 0}}, "all methods": {"on_each_member's_sign": {"agree": 2, "disagree": 0}, "on_each_pair's_order": {"agree": 1, "disagree": 0}}, "HSE06-D3(BJ) against r²SCAN+rVV10": {"on_each_member's_sign": {"agree": 2, "disagree": 0}, "on_each_pair's_order": {"agree": 1, "disagree": 0}, "mean_difference": 0.115, "mean_absolute_difference_as_percent_of_the_mean_size": 4.7, "mean_absolute_difference_in_changes_between_members_as_percent_of_their_mean_size": 14.3}, "rev-vdW-DF2 against r²SCAN+rVV10": {"on_each_member's_sign": {"agree": 2, "disagree": 0}, "on_each_pair's_order": {"agree": 1, "disagree": 0}, "mean_difference": -0.315, "mean_absolute_difference_as_percent_of_the_mean_size": 12.8, "mean_absolute_difference_in_changes_between_members_as_percent_of_their_mean_size": 8.6}, "RPBE against r²SCAN+rVV10": {"on_each_member's_sign": {"agree": 2, "disagree": 0}, "on_each_pair's_order": {"agree": 1, "disagree": 0}, "mean_difference": -0.235, "mean_absolute_difference_as_percent_of_the_mean_size": 9.6, "mean_absolute_difference_in_changes_between_members_as_percent_of_their_mean_size": 8.6}}}, {"quantity": "the largest rise on the whole way from the reactants to the products, any desorption included, in eV", "methods_and_checks": ["Plane-wave PAW DFT on slabs in the DFT code, with no zero-point terms. A learned potential proposed the structures, r²SCAN+rVV10 converged them, and any other method is a single point on those. This sort of step missed our check against measurements. Against 6 measured barriers to the desorption of H₂ from Si, Ge and diamond, and of HCl and HBr from Ge, with zero-point terms added and the lowest of our mechanisms for each, r²SCAN+rVV10 was off by 0.33 eV on average (15% of their mean size), and too high in 4. On the same structures the error was 0.34 eV (15%) in HSE06-D3(BJ), 0.43 eV (19%) in rev-vdW-DF2, 0.49 eV (21%) in RPBE. Of 8 differences over 0.3 eV between those cases, r²SCAN+rVV10 had the right sign in 8, and was off by 0.63 eV (39%) on average. Most of the references rest on desorption peaks with an assumed prefactor, and are uncertain by about 15%. The largest misses, on diamond, are each for one mechanism. RPBE has no dispersion term, so can put a state that dispersion binds, as it does a large adsorbed molecule, far too high. The methods' agreement is therefore also counted without it."], "members": [{"member": "at two neighbouring top atoms (Ge–CH₃ and Ge–H)", "r²SCAN+rVV10": 2.63, "HSE06-D3(BJ)": 2.72, "rev-vdW-DF2": 2.3, "RPBE": 2.38}, {"member": "at two neighbouring top atoms (Ge–CH₃ and Sn–H)", "r²SCAN+rVV10": 2.28, "HSE06-D3(BJ)": 2.42, "rev-vdW-DF2": 1.98, "RPBE": 2.06}], "agreement": {"margin": 0.03, "all methods but RPBE": {"on_each_member's_sign": {"agree": 2, "disagree": 0}, "on_each_pair's_order": {"agree": 1, "disagree": 0}}, "all methods": {"on_each_member's_sign": {"agree": 2, "disagree": 0}, "on_each_pair's_order": {"agree": 1, "disagree": 0}}, "HSE06-D3(BJ) against r²SCAN+rVV10": {"on_each_member's_sign": {"agree": 2, "disagree": 0}, "on_each_pair's_order": {"agree": 1, "disagree": 0}, "mean_difference": 0.115, "mean_absolute_difference_as_percent_of_the_mean_size": 4.7, "mean_absolute_difference_in_changes_between_members_as_percent_of_their_mean_size": 14.3}, "rev-vdW-DF2 against r²SCAN+rVV10": {"on_each_member's_sign": {"agree": 2, "disagree": 0}, "on_each_pair's_order": {"agree": 1, "disagree": 0}, "mean_difference": -0.315, "mean_absolute_difference_as_percent_of_the_mean_size": 12.8, "mean_absolute_difference_in_changes_between_members_as_percent_of_their_mean_size": 8.6}, "RPBE against r²SCAN+rVV10": {"on_each_member's_sign": {"agree": 2, "disagree": 0}, "on_each_pair's_order": {"agree": 1, "disagree": 0}, "mean_difference": -0.235, "mean_absolute_difference_as_percent_of_the_mean_size": 9.6, "mean_absolute_difference_in_changes_between_members_as_percent_of_their_mean_size": 8.6}}}, {"quantity": "the reaction energy, in eV", "methods_and_checks": ["Plane-wave PAW DFT on slabs in the DFT code, with no zero-point terms. A learned potential proposed the structures, r²SCAN+rVV10 converged them, and any other method is a single point on those. This sort of step missed our check against measurements. Against 6 measured barriers to the desorption of H₂ from Si, Ge and diamond, and of HCl and HBr from Ge, with zero-point terms added and the lowest of our mechanisms for each, r²SCAN+rVV10 was off by 0.33 eV on average (15% of their mean size), and too high in 4. On the same structures the error was 0.34 eV (15%) in HSE06-D3(BJ), 0.43 eV (19%) in rev-vdW-DF2, 0.49 eV (21%) in RPBE. Of 8 differences over 0.3 eV between those cases, r²SCAN+rVV10 had the right sign in 8, and was off by 0.63 eV (39%) on average. Most of the references rest on desorption peaks with an assumed prefactor, and are uncertain by about 15%. The largest misses, on diamond, are each for one mechanism. RPBE has no dispersion term, so can put a state that dispersion binds, as it does a large adsorbed molecule, far too high. The methods' agreement is therefore also counted without it."], "members": [{"member": "at two neighbouring top atoms (Ge–CH₃ and Ge–H)", "r²SCAN+rVV10": 1.31, "HSE06-D3(BJ)": 1.36, "rev-vdW-DF2": 0.88, "RPBE": 0.57}, {"member": "at two neighbouring top atoms (Ge–CH₃ and Sn–H)", "r²SCAN+rVV10": 0.88, "HSE06-D3(BJ)": 0.95, "rev-vdW-DF2": 0.46, "RPBE": 0.13}], "agreement": {"margin": 0.03, "all methods but RPBE": {"on_each_member's_sign": {"agree": 2, "disagree": 0}, "on_each_pair's_order": {"agree": 1, "disagree": 0}}, "all methods": {"on_each_member's_sign": {"agree": 2, "disagree": 0}, "on_each_pair's_order": {"agree": 1, "disagree": 0}}, "HSE06-D3(BJ) against r²SCAN+rVV10": {"on_each_member's_sign": {"agree": 2, "disagree": 0}, "on_each_pair's_order": {"agree": 1, "disagree": 0}, "mean_difference": 0.06, "mean_absolute_difference_as_percent_of_the_mean_size": 5.5, "mean_absolute_difference_in_changes_between_members_as_percent_of_their_mean_size": 4.7}, "rev-vdW-DF2 against r²SCAN+rVV10": {"on_each_member's_sign": {"agree": 2, "disagree": 0}, "on_each_pair's_order": {"agree": 1, "disagree": 0}, "mean_difference": -0.425, "mean_absolute_difference_as_percent_of_the_mean_size": 38.8, "mean_absolute_difference_in_changes_between_members_as_percent_of_their_mean_size": 2.3}, "RPBE against r²SCAN+rVV10": {"on_each_member's_sign": {"agree": 2, "disagree": 0}, "on_each_pair's_order": {"agree": 1, "disagree": 0}, "mean_difference": -0.745, "mean_absolute_difference_as_percent_of_the_mean_size": 68.0, "mean_absolute_difference_in_changes_between_members_as_percent_of_their_mean_size": 2.3}}}]}